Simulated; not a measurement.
{"film": "amorphous In–Ga–Zn oxide (In:Ga:Zn = 1:3:6)", "defect": "two H in an oxygen vacancy", "method": "Plane-wave PAW DFT in VASP 6.6.1, with the potentials In_d, Ga_d_GW, Zn, O and H, at 450 eV, in a periodic amorphous cell of about 72 metal atoms, made self-consistent at the one k-point (¼, ¼, ¼). Each run begins with a rough one in PBEsol, which in a charged cell gives a BRMIX warning, as it starts from neutral atoms. Every run is a single point at a structure that r²SCAN relaxed in our DFT code, in a cell that a learned potential had quenched. A defect's structure is a minimum from a search about one site. It needn't be the lowest there, nor its charge the stable one. The cell has one defect for about 100 O, and a uniform background cancels any charge. Its O are matched to the perfect film's by the least movement, which also names any vacant site, and a distance from the defect is from the nearest of that site and its H. r²SCAN and LAK are meta-GGAs, and HSE06 is a screened hybrid. A shift is a core electron's binding energy, as XPS sees it, less its element's mean in the perfect cell. An initial-state shift has no hole, and is that of the depth of r²SCAN's 1s level, for the metals too. A shift with the hole comes from the cost in total energy of taking an electron from one atom's O 1s, In 3d, Ga 2p or Zn 2p shell and out of the cell, while the valence electrons relax, without spin, and the atoms and the other core electrons are held. That cost less the 1s level's depth is set against its mean over eight O, or two atoms of that metal, drawn at random from the perfect cell, and the difference is added to the initial-state shift. A defect's cell is aligned with the perfect one on the levels of the half of the atoms that lie furthest from the defect. The atoms described are any hydroxyl's O, the nearest metal to any H on metal and, where electrons are trapped, the nearby metal or pair of metals whose spheres gain most s electrons in r²SCAN. Beside an H, those must also match the metals that hold the electrons in our DFT code. If that leaves no O or no metal, the most changed one is added, which is that within 4 Å whose 1s level the defect moves most, up or down. In, Ga and Zn count as bonded to O within 2.65, 2.35 and 2.5 Å, and to H within 2.45, 2.2 and 2.25, and H to O within 1.3.", "film's_making": "The film is modelled by 8 cubic, periodic and stoichiometric cells of 154 atoms, with no surface and no hydrogen of their own. A learned potential cooled each from a melt, at 10 K/ps from 1,900 to 700 K, at no pressure. r²SCAN relaxed the cells to zero pressure, though a cube keeps a shear stress of about 1 GPa, and aged them: it put a vacancy (neutral, and +2) or a proton at each O, or a hydride beside each metal atom, relaxed, undid that and relaxed again, and kept any form that was over 0.04 eV lower with no O–O or metal–metal bond. A wider search can still find lower ones. A sputtered or ALD film isn't made so, and its structure may differ.", "known_errors": "An initial-state shift can have the wrong sign beside a defect: in our first 450 or so defects, r²SCAN's hole added 0.4 to 1.0 eV at a hydroxyl, and took 0.3 to 1.0 eV from a metal with trapped electrons, 0.2 ± 0.1 from a hydride's metal and 0.1 ± 0.2 from an O beside a vacancy. Beside a charged defect that was alone, with no free carriers, the shifts would be roughly 0.2 eV higher for each positive charge and lower for each negative one, which can be 100% of them, and that isn't added. The few drawn atoms leave the zero of the shifts with a hole unsure by about 0.04 eV, or 8% of a shift of 0.5 eV. In five defects' cells, a cutoff of 600 eV or four k-points moved r²SCAN's shifts by at most 0.01 eV, or 2% of their mean size. Between gases, such shifts were within about 5% of those of PySCF with all electrons, though each metal had only two or three gases. No larger cell was tried, and no second code has repeated a film.", "lab_check": "Against hydroxyls' measured O 1s shifts in eight crystalline hydroxides and oxyhydroxides, r²SCAN's were 14% (0.16 eV) off on average, mostly too small, which passes our bar of 25%. LAK's and HSE06's were 12% off. In amorphous InGaZnO₄, ZnGa₂O₄ and ZnAl₂O₄, seven separations of O 1s from a metal's line, less the same in that metal's own oxide, were 92% (0.23 eV) off in r²SCAN, which misses that bar, though the sources themselves scatter by 0.1 to 0.3 eV. The shifts of metal–metal bonds in GaSe and InSe had the right sign and were 33% too small, but are too few for a test. No shift at a vacancy or a hydride was checked.", "series": "XPS shifts: pairs of H in oxygen vacancies in amorphous In–Ga–Zn oxide (In:Ga:Zn = 1:3:6)", "cell": {"name": "cell 3, site 120", "atoms_with_no_defect": "In7 Ga21 Zn42 O84", "side_Å": 12.53, "film's_density_g/cm³": 5.44}, "charge": "+2", "hydrogen_is": "one H on metal and a hydroxyl", "metals_about_the_vacant_site_in_the_perfect_film": "GaZn3", "atoms_within_4_Å_of_the_defect_or_described_below,_by_their_numbers_in_this_cell,_xyz_in_Å": "the vacant site: -0.31 0.16 0.08; H 153: 0.00 0.00 0.00; H 154: 2.33 -2.44 -2.34; O 94: 1.48 -1.97 -2.31; Ga 8: 1.24 1.00 -0.04; Zn 52: -1.52 1.90 0.07; O 75: 4.19 -3.64 -2.74; Zn 60: -1.53 -0.57 -1.72; Zn 69: 0.27 -2.93 -1.07; Zn 49: 4.24 -2.09 -3.96; O 111: -2.69 0.63 -0.81; O 118: 0.34 2.68 -0.03; In 5: 1.47 -0.14 -3.39; Zn 32: -0.32 -1.82 2.03; O 115: 2.01 1.02 -1.73; O 99: 0.79 -2.64 0.71; O 92: 2.63 -1.18 -4.93; O 124: 2.44 0.67 1.42; O 74: 2.91 -4.46 -0.29; Zn 59: 1.04 -4.76 -3.60; Ga 26: 4.54 -3.89 -0.97; O 88: 0.30 -0.26 3.00; O 143: 4.69 -0.55 -2.89; O 129: -2.21 -1.67 1.66; Zn 35: 2.71 -2.61 0.73; O 123: 4.52 -2.25 -0.06; O 145: -1.76 -2.35 -1.21; O 70: -0.60 0.24 -3.11; O 91: -1.25 2.36 2.23; O 78: -0.17 -4.48 -2.15; O 131: 0.33 -3.43 -4.98; Ga 24: -0.75 1.17 3.48; Ga 10: 1.38 -2.24 -5.84; Zn 37: 5.26 -0.67 -1.02; Ga 14: 2.15 -0.30 3.03; O 108: 2.47 -5.55 -4.57; Ga 12: -2.61 -2.92 0.38; O 141: 4.64 -3.36 -5.38; O 84: -3.72 0.81 1.98", "about_this_form": ["This form is a minimum in r²SCAN, but not in HSE06. Relaxing it in HSE06 in our DFT code led to another structure, with a move of 0.7 Å. All values here, HSE06's included, are at r²SCAN's structure."], "atoms": [{"line": "O 1s of atom 94", "is": "a hydroxyl's O", "neighbours_(and_how_many_O_each_metal_has)": "Zn at 1.98 Å (4 O), In at 2.13 Å (5 O); H at 0.970 Å", "from_the_defect_Å": 0.97, "in_the_perfect_film": "Zn at 1.97 Å (4 O), Zn at 2.08 Å (4 O), In at 2.11 Å (5 O)", "moved_from_there_Å": 0.52, "initial-state_shift_in_r²SCAN_eV": 0.5, "of_which_the_change_from_the_perfect_film_eV": 0.94, "shift_with_the_hole_eV": {"r²SCAN": 1.16, "LAK": 1.32, "HSE06": 1.18}}, {"line": "Ga 2p of atom 8", "is": "the nearest metal to an H on metal", "neighbours": "O at 1.86, 1.90 and 1.91 Å; H at 1.59 Å; nearest metal Zn at 2.90 Å", "from_the_defect_Å": 1.59, "in_the_perfect_film": "O at 1.84, 1.85, 1.87 and 1.91 Å; nearest metal Zn at 2.86 Å", "moved_from_there_Å": 0.11, "initial-state_shift_in_r²SCAN_eV": 0.59, "of_which_the_change_from_the_perfect_film_eV": 0.28, "shift_with_the_hole_eV": {"r²SCAN": 0.39, "LAK": 0.43, "HSE06": 0.42}}], "other_atoms_within_4_Å": {"columns": "the atom (and its neighbours), its distance from the defect in Å, its initial-state shift in r²SCAN, and the change in that from the perfect film, in eV", "rows": ["Zn 52 (4 O, was 5 O) 2.11 0.79 0.40", "O 75 (InGaZn) 2.25 -0.36 0.14", "Zn 60 (3 O, was 4 O) 2.29 0.69 0.92", "Zn 69 (4 O) 2.47 -0.01 0.08", "Zn 49 (4 O) 2.52 -0.02 0.25", "O 111 (GaZn3) 2.58 0.44 0.60", "O 118 (InGaZn2) 2.61 0.45 0.36", "In 5 (5 O) 2.67 0.30 0.10", "Zn 32 (4 O) 2.75 0.03 0.29", "O 115 (InGaZn) 2.84 0.22 0.00", "O 99 (Zn3) 2.84 -0.34 -0.02", "O 92 (InGaZn2) 2.89 0.42 0.13", "O 124 (Ga3) 2.90 0.72 -0.04", "O 74 (Ga2Zn) 2.94 0.06 0.03", "Zn 59 (4 O) 2.94 0.35 0.32", "Ga 26 (4 O) 2.98 -0.27 0.04", "O 88 (Ga2Zn) 3.01 0.39 0.10", "O 143 (GaZn2) 3.07 -0.10 0.06", "O 129 (Ga2Zn) 3.08 0.21 0.20", "Zn 35 (4 O) 3.10 0.38 0.02", "O 123 (GaZn3) 3.16 0.06 0.00", "O 145 (GaZn3) 3.17 0.59 0.46", "O 70 (In2Zn) 3.18 0.07 0.28", "O 91 (InGaZn2) 3.22 0.17 0.22", "O 78 (Zn4) 3.24 0.21 0.46", "O 131 (Ga2Zn) 3.46 -0.01 0.06", "Ga 24 (4 O) 3.58 0.20 0.04", "Ga 10 (4 O) 3.63 -0.14 -0.06", "Zn 37 (4 O) 3.67 -0.21 -0.04", "Ga 14 (4 O) 3.73 0.59 -0.01", "O 108 (InZn3, was Zn4) 3.83 -0.05 -0.01", "Ga 12 (4 O) 3.85 0.14 0.18", "O 141 (InZn3) 3.92 -0.62 0.05", "O 84 (Ga2Zn) 3.95 -0.28 -0.01"]}, "initial-state_shifts_in_r²SCAN_of_the_cell's_82_O_other_than_a_hydroxyl's": {"mean_change_from_the_perfect_film_of_the_20_within_4_Å_eV": 0.15, "greatest_eV": {"here": 1.11, "at_the_same_sites_in_the_perfect_film": 1.12}, "number_over_+0.8_eV": {"here": 2, "at_the_same_sites_in_the_perfect_film": 1}}, "rough_addition_to_the_shifts_beside_the_defect_if_it_were_alone,_with_no_background_or_free_carriers,_as_a_point_charge_in_the_film's_calculated_static_permittivity_eV": 0.47, "mean_seconds_for_one_hole_on_16_vCPUs,_with_the_last_two_starting_from_r²SCAN's_orbitals": {"the start in PBEsol": 194, "r²SCAN": 335, "LAK": 388, "HSE06": 2206}, "run_times": ["r²SCAN ground state, with core levels and field gradients, in VASP, 2 runs (154 to 155 atoms): 355 to 409 s each on 16 vCPUs (AMD EPYC).", "single points with a core hole in r²SCAN, then LAK, then HSE06, in VASP, 2 runs (155 atoms): 2,778 to 3,471 s each on 16 vCPUs (AMD EPYC, Intel Xeon).", "LAK ground state, with core levels and field gradients, in VASP (155 atoms): 564 s on 16 vCPUs (Intel Xeon).", "HSE06 ground state, with core levels and field gradients, in VASP (155 atoms): 2,050 s on 16 vCPUs (AMD EPYC)."]}